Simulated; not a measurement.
{"formula": "Ag2Mo2O7", "space_group": "P-1", "property": "point defect", "of": {"defect": "interstitial O"}, "method": {"name": "HSE06 supercell at one k-point, with the atoms held where r²SCAN left them after a search in PBEsol, and corrected for its size", "program": "VASP 6.6.1, with our DFT code for the band gap and the permittivities, and pydefect 0.10.1 for the correction"}, "notes": ["Charges from +2 to −2 were calculated, in a supercell of 88 atoms whose images lie 10.0 Å apart. There, at one mean-value k-point, away from Γ, VASP relaxed 16 defect structures with PBEsol, and then, with r²SCAN, the best at each charge that the defect held. A relaxation stops, often at its first step in the second functional, once it is predicted to gain under 4 meV more in the first or 8 meV in the second, and that gain is counted. One that runs out of steps may have up to 50 meV left. The size correction (after Kumagai and Oba) uses a static permittivity of 10 to 24 by axis.", "VASP then ran HSE06 on six of the defect's structures and on the perfect cell, with the atoms held. Those are the states that were stable in r²SCAN or might become so, and the hybrid hasn't tested any other charge. The valence-band top is the perfect cell's highest level, moved by r²SCAN's step from its k-point to the true top, and the gap of 3.1 eV is HSE06's by our DFT code.", "Each charge's spin was chosen at a k-point that splits degenerate levels, and in PBEsol unless another came close there, so a higher one may be the true one. Only its likeliest places were calculated, so a lower one may have been missed. Only the nearest neighbours are listed, so longer bonds may be left out.", "In such a compound of Mo, HSE06's gap may be too wide as well as too narrow, and the levels' depths err with it.", "The remaining notes are on the crystal's structure and ground state.", "r²SCAN puts Cu's and Ag's filled d levels too high, so such a compound's gap is typically 0.8 to 1.5 eV too narrow, and can close."], "caution": "Some of these results are doubtful; see the notes after them.", "values": {"host_band_gap_eV": 3.08, "stable_charges": [2, 1, 0, -2], "transition_levels": [{"charges": "+2/+1", "above_valence_band_eV": 0.2, "below_conduction_band_eV": 2.89}, {"charges": "+1/0", "above_valence_band_eV": 0.61, "below_conduction_band_eV": 2.47}, {"charges": "0/-2", "above_valence_band_eV": 1.54, "below_conduction_band_eV": 1.55}]}, "structure": {"cell": {"a": 6.07, "b": 7.523, "c": 7.672, "alpha": 111.51, "beta": 92.5, "gamma": 113.14}, "sites": [["Ag", "2i", 0.2061, 0.2135, 0.2255], ["Ag", "2i", 0.2266, 0.7286, 0.5428], ["Mo", "2i", 0.2408, 0.7295, 0.0433], ["Mo", "2i", 0.3293, 0.3247, 0.7472], ["O", "2i", 0.075, 0.3789, 0.8928], ["O", "2i", 0.1388, 0.7502, 0.8383], ["O", "2i", 0.1669, 0.0537, 0.6667], ["O", "2i", 0.2501, 0.3902, 0.5647], ["O", "2i", 0.3571, 0.6409, 0.2682], ["O", "2i", 0.374, 0.9904, 0.2174], ["O", "2i", 0.4955, 0.3347, 0.0329]], "relaxed_in": "r²SCAN", "starting_structure": "a measured one from the Crystallography Open Database"}, "ground_state": {"method": "r²SCAN", "program": "our DFT code", "energy_above_hull_meV_per_atom": 0, "magnetic_order": "none"}, "notes_on_the_results": {"notes": ["As the Fermi level rises through the gap, the defect's charge goes from +2 to +1, then 0, then −2. (+2/+1) lies 0.20 eV above the valence-band top and 2.89 eV below the conduction-band bottom. (+1/0) lies 0.61 eV above the valence-band top and 2.47 eV below the conduction-band bottom. (0/−2) lies 1.54 eV above the valence-band top and 1.55 eV below the conduction-band bottom. It takes more than one electron at once (negative U), and there the charge −1 lies 0.64 eV higher.", "Counting from the valence-band top, the study from r²SCAN's energies, in the same gap, has (+2/+1) at 0.54 eV; (+1/0) at 0.89 eV; (0/−2) at 1.44 eV.", "At a charge of −2, it has 1 Mo at 1.72 Å, and one O atom has moved 1.0 Å away from it. At a charge of 0, it has 1 O at 1.47 Å, and one O atom has moved 0.7 Å away from it. At a charge of +1, with one unpaired electron and 82% of the atoms' spin on two O and one Ag, it has 1 O at 1.40 Å. At a charge of +2, it has 1 O at 1.36 Å.", "At a charge of +1, HSE06 leaves a force of 1.9 eV/Å, net of any in the perfect cell, on an atom, so that state might gain up to some tenths of an eV by relaxing.", "That near the valence-band top, and at so high a charge, (+2/+1) may not lie in the gap at all, given the error of the correction for the cell's size.", "Another form of this crystal is 2 meV per atom lower, so this one may be unstable to a distortion that this supercell can't hold."], "on_the_method": {"known_error": "This sort of defect wasn't checked systematically, but donors' levels deeper than 0.1 eV were 0.3 eV from measured ones on average, and anion vacancies' 0.5 eV."}}, "run_times": {"this_property": ["Our DFT code, r²SCAN single point (22 atoms, 36 k-points): 15 s on 4 vCPUs (AMD EPYC).", "Our DFT code, HSE06 single point with band energies (22 atoms, 36 k-points, bands at 2 k-points): 2.8 min on 16 vCPUs (AMD EPYC).", "Our DFT code, r²SCAN single point with band energies (22 atoms, 64 k-points, bands at 4 k-points): 10 s on 16 vCPUs (AMD EPYC).", "Our DFT code, r²SCAN DFPT Γ-point phonons, permittivity and Born charges with their ground state (22 atoms, 64 k-points, further k-points of its own for the field's response): 92 s on 16 vCPUs (AMD EPYC).", "pydefect, finite-size charge corrections, 27 runs: 2 to 8 s each on 4 vCPUs, summing to 1.7 min.", "Its runs, timed or not, include those on the perfect crystal, and the semilocal search for the defect's structures."]}}